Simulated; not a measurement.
{"formula": "TlWH2Cl8", "space_group": "P-1", "property": "effective masses", "method": {"name": "r²SCAN+U+rVV10 without spin–orbit coupling or phonons, as the bare bands' conductivity masses, averaged over each edge's carriers at 300 K", "program": "The DFT code and BoltzTraP2 26.3.1", "known_error": "We have no test on magnets, whose masses depend strongly on the functional and the U."}, "notes": ["A carrier's mass is the harmonic mean over directions.", "The distance to the next band is the least at one k-point, among the states within 0.1 eV of the edge.", "A density-of-states mass is that of one band with both spins which would hold as many carriers.", "Spin–orbit coupling on its heavy atoms can change the masses markedly.", "The moments are held in their order, which a real crystal may have lost at 300 K. Another order, even of nearly the same energy, can halve or double a heavy mass.", "These masses can depend strongly on the U, and with the same U two codes differed by a quarter in one of our tests. Real carriers in such a crystal may hop as small polarons, which are left out.", "Coordinates of k are in the reciprocal axes of the conventional cell.", "The remaining notes are on the crystal's structure and ground state.", "The magnetic orders were compared without spin–orbit coupling, which is strong on W, and can change which is lowest.", "r²SCAN+U+rVV10 can choose the wrong magnetic order, or give one to a crystal that really has none.", "A U can give moments to a compound with one d electron that really has none, as it does the metal SrVO₃, and VO₂, whose ions really pair."], "caution": "The crystal's structure or ground state is in some doubt; see the notes after the results.", "values": {"electron_mass_mₑ": 2.0, "electron_masses_by_direction_mₑ": {"at 8° from [01−1]": 1.1, "at 9° from [011]": 2.0, "at 6° from the normal to the bc plane": 13}, "electron_density_of_states_mass_mₑ": 1.6, "effective_density_of_conduction_states_at_300_K_per_cm3": 5.1e+19, "conduction_bottom_at": "zone-boundary point k = (0.5, 0.5, 0)", "distance_to_the_next_conduction_band_of_its_spin_eV": 0.17, "distance_to_the_conduction_bottom_of_the_other_spin_eV": 0.56, "hole_mass_mₑ": 3.0, "hole_masses_by_direction_mₑ": {"at 6° from the normal to the ab plane": 1.9, "at 12° from [110]": 2.8, "at 16° from [1−10]": 8.1}, "hole_density_of_states_mass_mₑ": 2.3, "effective_density_of_valence_states_at_300_K_per_cm3": 8.9e+19, "valence_top_at": "zone-boundary point k = (0, 0.5, 0.5)", "distance_to_the_next_valence_band_of_its_spin_eV": 0.89, "distance_to_the_valence_top_of_the_other_spin_eV": 0.97}, "structure": {"cell": {"a": 6.277, "b": 5.984, "c": 7.676, "alpha": 77, "beta": 84.39, "gamma": 79.47}, "sites": [["Tl", "1a", 0, 0, 0], ["W", "1g", 0, 0.5, 0.5], ["H", "2i", 0.4098, 0.3785, 0.1893], ["Cl", "2i", 0.2054, 0.1354, 0.5562], ["Cl", "2i", 0.3019, 0.6521, 0.3377], ["Cl", "2i", 0.1076, 0.5573, 0.7702], ["Cl", "2i", 0.4541, 0.2043, 0.107]], "relaxed_in": "r²SCAN+U+rVV10 (U = 3 eV on W)", "starting_structure": "a calculated one from the Alexandria database"}, "ground_state": {"method": "r²SCAN+U+rVV10", "program": "dft", "energy_above_hull_meV_per_atom": 13, "magnetic_order": "ferromagnetic", "kind_of_order_is_decided_in_this_method": false}, "notes_on_the_results": {"notes": ["The remaining notes are on the crystal's structure and ground state.", "The crystal's relaxation moved far from the starting structure.", "The crystal's strongest bonds, judged by their lengths, formed chains before its relaxation, and now form a three-dimensional network.", "Started from a learned potential's guess instead, DFT relaxes the crystal into another form, with space group P-1 and 23.08 Å³ per atom, which is 3 meV per atom lower.", "The gap in r²SCAN+U+rVV10 may be too narrow, but a U on Mo or W can also open a gap in a crystal that is really a metal."]}, "run_times": {"this_property": ["r²SCAN+U+rVV10 single point with band energies, 5 runs (12 atoms, 144 k-points, spin-polarised): from 17 s (bands at 268 k-points) to 57 s (bands at 287 k-points) on 16 vCPUs, summing to 3.1 min.", "BoltzTraP2, band interpolation and Boltzmann transport (12 atoms, 3 bands, 621 irreducible k-points): 8 s on 4 vCPUs (AMD EPYC).", "Together these used 51 vCPU-minutes."]}}